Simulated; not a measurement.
{"formula": "La6Ge2SbTe3", "space_group": "C2/m", "property": "relaxed structure and formation energy", "method": {"name": "r²SCAN+rVV10", "program": "dft"}, "notes": ["A learned potential took the relaxation's first steps, and DFT finished it. No distortion of lower symmetry was looked for, except any that an order of spins or orbitals brings, so the crystal may be unstable against one.", "The values with spin–orbit coupling rest on a further run, with no atom moved. All the others leave it out.", "The hull is built from a list of measured and predicted phases of these elements, in the same method. Most of those were relaxed by a learned potential and then loosely by DFT, which in a few left the potential's cell as it was.", "The states at the Fermi level are averaged over about 0.1 eV.", "A label such as La1 counts that element's sites, in the structure's order.", "The formation energy is relative to double hcp La, diamond Ge, rhombohedral Sb and trigonal Te.", "Our list of phases has no other structure of this formula, so none was compared."], "structure": {"cell": {"a": 19.842, "b": 4.516, "c": 9.146, "beta": 103.83}, "sites": [["La", "4i", 0.1669, 0, 0.1038], ["La", "4i", 0.1727, 0, 0.5693], ["La", "4i", 0.4914, 0, 0.75], ["Ge", "4i", 0.3329, 0, 0.6665], ["Sb", "2a", 0, 0, 0], ["Te", "2c", 0, 0, 0.5], ["Te", "4i", 0.3361, 0, 0.1667]], "relaxed_in": "r²SCAN+rVV10", "before_relaxation": {"source": "a calculated one from the Alexandria database", "space_group": "C2/m", "cell": {"a": 19.878, "b": 4.533, "c": 9.157, "beta": 103.68}, "sites": [["La", "4i", 0.167, 0, 0.103], ["La", "4i", 0.1725, 0, 0.5697], ["La", "4i", 0.4918, 0, 0.7498], ["Ge", "4i", 0.3328, 0, 0.6664], ["Sb", "2a", 0, 0, 0], ["Te", "2c", 0, 0, 0.5], ["Te", "4i", 0.3361, 0, 0.1668]]}}, "values": {"formation_energy_eV_per_atom": -1.585, "energy_above_hull_meV_per_atom": 0, "cohesive_energy_eV_per_atom": 5.24, "band_gap_eV": 0.0, "states_at_fermi_level_per_eV_per_atom": 0.23, "unenhanced_sommerfeld_coefficient_mJ_per_K2_per_mol_of_atoms": 0.55, "density_g_per_cm3": 6.19, "volume_Å3_per_atom": 33.16, "magnetic_order": "none", "formation_energy_with_spin_orbit_eV_per_atom": -1.584, "band_gap_with_spin_orbit_eV": 0.0, "states_at_fermi_level_with_spin_orbit_per_eV_per_atom": 0.23, "dimensions_of_bonding": 3, "is_polar": false, "nearest_neighbours_Å": {"La–Ge": 3.05, "La–Sb": 3.19, "La–Te": 3.25}, "neighbours": {"La1": "2 Ge at 3.08 Å, 1 Sb at 3.22 Å and 3 Te (1 at 3.27 and 2 at 3.34 Å)", "La2": "3 Ge (1 at 3.09 and 2 at 3.11 Å) and 3 Te (1 at 3.33 and 2 at 3.34 Å)", "La3": "1 Ge at 3.05 Å, 2 Sb at 3.19 Å and 3 Te (2 at 3.25 and 1 at 3.32 Å)", "Ge": "6 La at 3.05 to 3.11 Å [octahedron, angles 86 to 94°]", "Sb": "6 La (4 at 3.19 and 2 at 3.22 Å) [octahedron, angles 85 to 95°]", "Te1": "6 La (4 at 3.25 and 2 at 3.33 Å) [TeLa₆ octahedron, angles 85 to 95°]", "Te2": "6 La (1 at 3.27, 1 at 3.32 and 4 at 3.34 Å) [TeLa₆ octahedron, angles 84 to 95°]"}, "lowest_mixture_of_other_formulas": [{"formula": "La8Ge3SbTe4", "space_group": "R-3m", "share_of_atoms": 0.727, "formation_energy_eV_per_atom": -1.563, "structure_is_from": "Alexandria"}, {"formula": "La3GeTe2", "space_group": "Fddd", "share_of_atoms": 0.182, "formation_energy_eV_per_atom": -1.658, "structure_is_from": "Alexandria"}, {"formula": "La6Sb5Te", "space_group": "C2/m", "share_of_atoms": 0.091, "formation_energy_eV_per_atom": -1.609, "structure_is_from": "Alexandria"}], "energy_above_that_mixture_meV_per_atom": -1}, "notes_on_the_results": {"notes": ["Through its 3 Te, each La shares edges with 3 La, and corners with 9 La (La–Te–La 84 to 180°). That count leaves out Ge and Sb.", "The relaxed crystal is itself among the listed phases, one from Alexandria.", "No lower state came from starting with parallel spins."], "on_the_method": {"known_error": "On compounds with a large volume per atom in our tests, it missed measured formation enthalpies by 0.06 eV per atom and volumes by 1.7% on average. Its competing phases and elements may have used any of our builds. Put on one zero, their energies agreed within 0.13 meV per atom in nine of ten, but about one magnetic run in fifty ended in another state."}}, "run_times": {"relaxation_and_ground_state": ["The learned potential PET-MAD, first guess at the structure, which DFT may not use (12 atoms): 15 s on 4 vCPUs (AMD EPYC).", "r²SCAN+rVV10 single point, 5 runs (12 atoms): from 20 s (96 k-points, light settings) to 2.2 min (96 k-points, spin-polarised, light settings) on 4 vCPUs, summing to 4.4 min.", "r²SCAN+rVV10 relaxation (12 atoms, 96 k-points, 5 steps): 1.9 min on 4 vCPUs (Intel Xeon Platinum 8488C).", "r²SCAN+rVV10 single point with band energies (12 atoms, 135 k-points, bands at 178 k-points): 27 s on 16 vCPUs (Intel Xeon).", "r²SCAN+rVV10 single point with density of states (12 atoms, 80 k-points, 640-point k-mesh for the density of states): 18 s on 16 vCPUs (AMD EPYC).", "r²SCAN+rVV10+SOC single point with density of states (12 atoms, 80 k-points, 640-point k-mesh for the density of states): 7 s on one H100 GPU.", "Together these used 39 vCPU-minutes and 7 s of an H100."]}}